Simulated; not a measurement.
{"formula": "Y3NiN", "space_group": "Cmcm", "property": "electric field gradients and quadrupole couplings", "method": {"name": "r²SCAN", "program": "our DFT code", "known_error": "In our tests on 74 crystals, 83 quadrupole couplings of various elements lay typically 10% from the measured ones, and within 25% four times in five, though small ones can be far off."}, "notes": ["The gradients are for atoms at rest. Vzz is the tensor's principal value of largest size. A coupling is the size of eQVzz/h, for the isotope's tabulated quadrupole moment Q (Stone, IAEA, INDC(NDS)-0833, 2021). A site's number counts its element's sites in the structure's order.", "The gradient at Ni is less sure than the known error says. In our repeats of gradients over 0.3 × 10²¹ V/m² that passed our other checks, our DFT code's and VASP's sizes differed by over a quarter at 17 of 48 sites of Ni and 12 of 44 of Ir, against 4% of all others."], "caution": "Some of these results are doubtful; see the notes after them.", "values": {"sites": {"Y1": {"Vzz_1e21_V_per_m2": -9.94, "asymmetry": 0.19}, "Y2": {"Vzz_1e21_V_per_m2": 9.34, "asymmetry": 0.24}, "Ni": {"Vzz_1e21_V_per_m2": -2.23, "asymmetry": 0.61, "isotope": "61Ni", "quadrupole_coupling_size_MHz": 8.75, "highest_NQR_line_MHz": 4.64}, "N": {"Vzz_1e21_V_per_m2": -0.58, "asymmetry": 0.36, "Vzz_axis": "at 49° to its shortest bond (to Y)", "isotope": "14N", "quadrupole_coupling_size_MHz": 0.285, "highest_NQR_line_MHz": 0.24}}}, "structure": {"cell": {"a": 3.546, "b": 12.175, "c": 9.284}, "sites": [["Y", "4c", 0, 0.0695, 0.25], ["Y", "8f", 0, 0.3712, 0.0651], ["Ni", "4c", 0, 0.745, 0.25], ["N", "4a", 0, 0, 0]], "relaxed_in": "r²SCAN", "starting_structure": "a calculated one from the Alexandria database"}, "ground_state": {"method": "r²SCAN", "program": "our DFT code", "energy_above_hull_meV_per_atom": 108, "magnetic_order": "none", "kind_of_order_is_decided_in_this_method": false}, "notes_on_the_results": {"notes": ["By Löwdin's projections, N's p orbital along the axis of Vzz holds 1.44 electrons, and the two across it 1.42 each on average. These counts move charge from anions to cations, so they compare only between sites with like neighbours, and to about 0.03 electron. In our tests an imbalance of under 0.2 electron followed the gradient poorly.", "At Y1, Y2 and Ni, a coarser mesh of k-points may change the gradient by up to a quarter, or by 0.04 × 10²¹ V/m² where it is small.", "The remaining notes are on the crystal's structure and ground state.", "A rougher run with a net moment of 1 μB held in the primitive cell lay 5.5 meV per atom lower, so a state with moments probably lies lower."]}, "run_times": {"this_property": ["Our DFT code, r²SCAN single point with electric field gradients, 2 runs (10 atoms): 17 s (960 k-points) and 28 s (2,100 k-points) on 16 vCPUs (AMD EPYC).", "Our DFT code, r²SCAN single point (10 atoms, 432 k-points): 45 s on 4 vCPUs (AMD EPYC).", "Together these used 15 vCPU-minutes."]}}